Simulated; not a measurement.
{"series": "on bare Co(0001): SiMe₃L dissociates at its bond to L", "what_changes": "the ligand L", "about": "These values are gathered from the members' own records, and the series may have further members that aren't given here. A pair of members is compared in the methods that have both. The methods disagree on it if two put it in opposite orders, each by more than any stated margin, and it's otherwise too close to tell if one is within that margin. Signs are counted likewise. A percentage is null where the mean size is within the margin. Agreement between methods doesn't show that they're right.", "quantities": [{"quantity": "the reaction energy, in eV", "methods_and_checks": ["Plane-wave PAW DFT on slabs in the DFT code, with no zero-point terms. A learned potential proposed the structures, r²SCAN+rVV10 converged them, and any other method is a single point on those. This sort of step missed our check against measurements. Against 10 barriers from the gas to the dissociation of H₂, CH₄ and NH₃ on elemental metals, derived from experiments, r²SCAN+rVV10 was off by 0.34 eV on average (55% of their mean size), and too low in 9. Of 24 differences over 0.3 eV between those cases, r²SCAN+rVV10 had the right sign in 24, and was off by 0.26 eV (35%) on average. Most of the references are for a rigid face, where ours relaxes. That of H₂ on Ru is on the way in from the gas, where ours is a later saddle. No precursor was checked. The methods' agreement is therefore also counted without them."], "members": [{"member": "H", "r²SCAN+rVV10": -1.63, "rev-vdW-DF2": -1.4, "RPBE": -0.21}, {"member": "NMe₂", "r²SCAN+rVV10": -1.18, "rev-vdW-DF2": -0.95, "RPBE": 1.0}], "agreement": {"margin": 0.03, "rev-vdW-DF2 against r²SCAN+rVV10": {"on_each_member's_sign": {"agree": 2, "disagree": 0}, "on_each_pair's_order": {"agree": 1, "disagree": 0}, "mean_difference": 0.23, "mean_absolute_difference_as_percent_of_the_mean_size": 16.4, "mean_absolute_difference_in_changes_between_members_as_percent_of_their_mean_size": 0.0}, "RPBE against r²SCAN+rVV10": {"on_each_member's_sign": {"agree": 1, "disagree": 1}, "on_each_pair's_order": {"agree": 1, "disagree": 0}, "mean_difference": 1.8, "mean_absolute_difference_as_percent_of_the_mean_size": 128.1, "mean_absolute_difference_in_changes_between_members_as_percent_of_their_mean_size": 168.9}}}]}